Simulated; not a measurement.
{"series": "The residual resistivity of Ta (bcc) with Ar on sites of Ta", "what_changes": "their number", "about": "These values are gathered from the members' own records, and the series may have further members that aren't given here. A pair of members is compared in the methods that have both. The methods disagree on it if two put it in opposite orders, each by more than any stated margin, and it's otherwise too close to tell if one is within that margin. Signs are counted likewise. A percentage is null where the mean size is within the margin. Agreement between methods doesn't show that they're right.", "quantities": [{"quantity": "the residual resistivity, in µΩ·cm", "methods_and_checks": ["The Kubo–Greenwood formula on plane-wave DFT in VASP, with our own extrapolation from an added scattering rate η to none, in three random supercells of about 200 sites, with their atoms at rest after relaxations by a learned potential and then PBEsol. The cells' scatter leaves a value unsure by several per cent or more, in all the methods alike, so close members' order is unsure. We didn't calculate whether a crystal would hold so much disorder. We compared about 680 of our results with about 3 defects for each 100 sites, in PBEsol, with the dilute limit by another method and program, which they needn't match exactly. In hosts with ample carriers, about 530 defects with no spin gave a median of 0.99 times that limit, with four fifths between 0.78 and 1.22 times, and all between 0.3 and 2.5. Another 70 weak scatterers, whose limit is under 5 µΩ·cm, gave 0.8 to 2.3 times, and 34 that were run with spin 0.2 to 1.9. In semimetals and other hosts with few carriers, 46 gave 0.1 to 3.3 times. That leaves out the cases that we call unresolved and ten whose guests lay in another place, and no larger amount was compared. The functionals share these errors, so their spread is no bound on them. This method narrowly passed its lab check on crystals. r²SCAN (or PBEsol, for three with moments) was off by a factor of 1.32 on average, where our limit for passing is 1.35, against the measured residual resistivities of 21 crystals with 2 to 26% of vacancies or solutes. It gave 0.6 to 1.3 times the measured value, but 3.5 times for one nitride whose perfect crystal is unstable. It put in the right order all ten pairs that differ only in amount, and whose measured values differ by over 20%. None had interstitials or exchanged atoms, and none was of NiAl, TiN, Ru, Mo, Rh or Ir."], "members": [{"member": "3.0 for each 100 of all its sites", "note": "In the relaxation up to 6 of a cell's atoms on sites moved by over 0.6 Å, so many of its defects may have changed their form, and the name says only how they began.", "r²SCAN": 23.6, "PBEsol": 22.5, "LDA": 22.0}, {"member": "6.0 for each 100 of all its sites", "note": "In the relaxation up to 12 of a cell's atoms on sites moved by over 0.6 Å, so many of its defects may have changed their form, and the name says only how they began.", "r²SCAN": 47.1, "PBEsol": 44.3, "LDA": 43.2}], "agreement": {"margin": 2.0, "all methods": {"on_each_member's_sign": {"agree": 2, "disagree": 0}, "on_each_pair's_order": {"agree": 1, "disagree": 0}}, "PBEsol against r²SCAN": {"on_each_member's_sign": {"agree": 2, "disagree": 0}, "on_each_pair's_order": {"agree": 1, "disagree": 0}, "mean_difference": -1.95, "mean_absolute_difference_as_percent_of_the_mean_size": 5.5, "mean_absolute_difference_in_changes_between_members_as_percent_of_their_mean_size": 7.2}, "LDA against r²SCAN": {"on_each_member's_sign": {"agree": 2, "disagree": 0}, "on_each_pair's_order": {"agree": 1, "disagree": 0}, "mean_difference": -2.75, "mean_absolute_difference_as_percent_of_the_mean_size": 7.8, "mean_absolute_difference_in_changes_between_members_as_percent_of_their_mean_size": 9.8}}}]}